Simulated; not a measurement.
{"formula": "Mn2Ti3V(PO4)6", "space_group": "P1", "property": "relaxed structure and formation energy", "method": {"name": "r²SCAN+U (U = 1.7 eV on Mn, 1.4 eV on Ti and 1 eV on V)", "program": "dft", "known_error": "On oxides and halides with a U in our tests, it missed measured formation enthalpies by 0.03 eV per atom and volumes by 1% on average. Its competing phases and elements may have used any of our builds. Put on one zero, their energies agreed within 0.13 meV per atom in nine of ten, but about one magnetic run in fifty ended in another state."}, "notes": ["A learned potential took the relaxation's first steps, and DFT finished it. No distortion of lower symmetry was looked for, except any that an order of spins or orbitals brings, so the crystal may be unstable against one.", "The hull is built from a list of measured and predicted phases of these elements, in the same method. Most of those were relaxed by a learned potential and then loosely by DFT, which in a few left the potential's cell as it was.", "The energies of the metals with a U, and of O₂, F₂ and Cl₂, each have a shift that is fitted to measured formation enthalpies.", "A label such as Mn1 counts that element's sites, in the structure's order.", "The formation energy is relative to Mn's fitted energy, Ti's fitted energy, V's fitted energy, black P (measured enthalpies usually start from red P or else from white P, which lies higher) and O₂'s fitted energy.", "Our list of phases has no other structure of this formula, so none was compared.", "The relaxed crystal is itself among the listed phases, one from the Materials Project.", "Its gap is called direct or indirect in the zone of the magnetic cell, which is twice as large as the crystal's primitive cell and folds its bands.", "In our tests on oxides, the gap in r²SCAN with a U missed measured ones by 0.5 eV on average, and was about as often too wide as too narrow.", "r²SCAN+U can choose the wrong magnetic order, or give one to a crystal that really has none.", "With a U, an order of the d orbitals can distort a crystal far more than it really does."], "caution": "Some of these results are doubtful; see the notes after them.", "structure": {"cell": {"a": 8.551, "b": 8.566, "c": 8.581, "alpha": 60.19, "beta": 60.33, "gamma": 60.32}, "sites": [["Mn", "1a", 0, 0, 0], ["Mn", "1a", 0.4985, 0.4999, 0.4966], ["Ti", "1a", 0.146, 0.1474, 0.1464], ["Ti", "1a", 0.3563, 0.3589, 0.3569], ["Ti", "1a", 0.8524, 0.8545, 0.8531], ["V", "1a", 0.6413, 0.6407, 0.6397], ["P", "1a", 0.0372, 0.4563, 0.7523], ["P", "1a", 0.2497, 0.9575, 0.5458], ["P", "1a", 0.4538, 0.7541, 0.0374], ["P", "1a", 0.5458, 0.2512, 0.9563], ["P", "1a", 0.7517, 0.0384, 0.4548], ["P", "1a", 0.9554, 0.5468, 0.2488], ["O", "1a", 0.0088, 0.385, 0.1807], ["O", "1a", 0.0605, 0.2625, 0.9158], ["O", "1a", 0.0858, 0.9337, 0.7388], ["O", "1a", 0.1113, 0.5152, 0.3075], ["O", "1a", 0.1827, 0.0101, 0.3834], ["O", "1a", 0.2296, 0.4497, 0.5911], ["O", "1a", 0.2595, 0.9175, 0.0638], ["O", "1a", 0.3079, 0.1136, 0.5143], ["O", "1a", 0.3834, 0.1846, 0.007], ["O", "1a", 0.4112, 0.7651, 0.5514], ["O", "1a", 0.4471, 0.5924, 0.2301], ["O", "1a", 0.4861, 0.6998, 0.8797], ["O", "1a", 0.5139, 0.3088, 0.1123], ["O", "1a", 0.5524, 0.4128, 0.7634], ["O", "1a", 0.5902, 0.2308, 0.4481], ["O", "1a", 0.6145, 0.8221, 0.989], ["O", "1a", 0.6962, 0.8802, 0.4867], ["O", "1a", 0.7395, 0.0877, 0.932], ["O", "1a", 0.7629, 0.5518, 0.4086], ["O", "1a", 0.8198, 0.9887, 0.6153], ["O", "1a", 0.8802, 0.4901, 0.6934], ["O", "1a", 0.9152, 0.0634, 0.2615], ["O", "1a", 0.9329, 0.7406, 0.0847], ["O", "1a", 0.9872, 0.6167, 0.8202]], "relaxed_in": "r²SCAN+U (U = 1.7 eV on Mn, 1.4 eV on Ti and 1 eV on V)", "before_relaxation": {"source": "a calculated one from the Materials Project", "space_group": "R3", "cell": {"a": 8.667, "c": 21.291}, "sites": [["Mn", "3a", 0, 0, 0], ["Mn", "3a", 0, 0, 0.4997], ["Ti", "3a", 0, 0, 0.1451], ["Ti", "3a", 0, 0, 0.3542], ["Ti", "3a", 0, 0, 0.8528], ["V", "3a", 0, 0, 0.6423], ["P", "9b", 0.0002, 0.2932, 0.7486], ["P", "9b", 0.0401, 0.6674, 0.9159], ["O", "9b", 0.0034, 0.2002, 0.69], ["O", "9b", 0.0196, 0.1843, 0.4209], ["O", "9b", 0.0231, 0.8377, 0.9204], ["O", "9b", 0.1431, 0.4763, 0.4756], ["O", "9b", 0.143, 0.6674, 0.9754], ["O", "9b", 0.1462, 0.6711, 0.8569], ["O", "9b", 0.165, 0.6869, 0.2428], ["O", "9b", 0.1679, 0.4847, 0.7469]]}}, "values": {"formation_energy_eV_per_atom": -2.712, "energy_above_hull_meV_per_atom": 0, "band_gap_eV": 0.81, "gap_is_direct": true, "least_direct_gap_eV": 0.81, "density_g_per_cm3": 3.25, "volume_Å3_per_atom": 12.42, "magnetic_order": "antiferromagnetic", "kind_of_order_is_decided_in_this_method": false, "net_moment_μB_per_formula_unit": 0.0, "dimensions_of_bonding": 3, "is_polar": true, "nearest_neighbours_Å": {"P–O": 1.5, "Ti–O": 1.86, "V–O": 1.94, "Mn–O": 2.2}, "neighbours": {"Mn1": "6 O at 2.23 to 2.26 Å", "Mn2": "6 O at 2.20 to 2.24 Å", "Ti1 and Ti3": "6 O at 1.86 to 2.05 Å [TiO₆ octahedron, angles 78 to 97°]", "Ti2": "6 O at 1.97 to 2.09 Å [TiO₆ octahedron, angles 81 to 99°]", "V": "6 O at 1.94 to 2.07 Å [VO₆ octahedron, angles 80 to 97°]", "P1, P2, P3, P4, P5 and P6": "4 O at 1.50 to 1.55 Å", "O1, O4, O5, O8, O9, O13, O16, O20 and O24": "1 P at 1.51 to 1.55 Å and 1 Ti at 1.86 to 1.98 Å (P–O–Ti 151 to 157°)", "O2, O3, O6, O7, O11, O15, O18, O22 and O23": "1 P at 1.54 to 1.55 Å, 1 Ti at 2.03 to 2.09 Å and 1 Mn at 2.21 to 2.26 Å", "O10, O14 and O19": "1 P at 1.53 to 1.54 Å, 1 V at 2.03 to 2.07 Å and 1 Mn at 2.20 to 2.24 Å", "O12, O17 and O21": "1 P at 1.50 to 1.51 Å and 1 V at 1.94 to 1.98 Å (P–O–V 153 to 154°)"}, "shortest_distances_of_other_pairs_Å": {"Mn–Ti": 2.95, "Mn–V": 2.98}, "lowest_mixture_of_other_formulas": [{"formula": "MnTi4(PO4)6", "space_group": "R-3", "share_of_atoms": 0.389, "formation_energy_eV_per_atom": -2.8, "structure_is_from": "the Materials Project"}, {"formula": "Mn2P2O7", "space_group": "C2/m", "share_of_atoms": 0.244, "formation_energy_eV_per_atom": -2.459}, {"formula": "Ti2VO2(PO4)2", "space_group": "P2_1/c", "share_of_atoms": 0.167, "formation_energy_eV_per_atom": -2.845, "structure_is_by_analogy": true}, {"formula": "TiPO4", "space_group": "Cmcm", "share_of_atoms": 0.1, "formation_energy_eV_per_atom": -2.883, "structure_is_from": "the Materials Project"}, {"formula": "VPO4", "space_group": "Cmcm", "share_of_atoms": 0.1, "formation_energy_eV_per_atom": -2.574, "structure_is_from": "the Materials Project"}], "energy_above_that_mixture_meV_per_atom": -2}, "notes_on_the_results": {"notes": ["The crystal's structure is within 0.1 Å of space group R3.", "The crystal's relaxation began in space group R3 with 36 atoms in the primitive cell, and didn't keep that symmetry.", "Through its 6 O, Mn1 shares faces with 2 Ti, and corners with 6 P. Through its 6 O, Mn2 shares faces with 1 Ti and 1 V, and corners with 6 P. Through its 6 O, each Ti shares a face with 1 Mn, and corners with 6 P. Through its 6 O, V shares a face with 1 Mn, and corners with 6 P. Through its 4 O, each P shares corners with 2 Mn, 3 Ti and 1 V.", "The magnetic order is undecided, since the lowest states are too close to rank with confidence.", "Occupations of the d shells' natural orbitals, out of 1 for each spin, with U = 1.7 eV on Mn and 1.4 eV on Ti and 1 eV on V: Mn1, majority 1.00 × 2, 0.99 × 3 and minority 0.07 × 2, 0.02 × 3; Mn2, majority 1.00 × 2, 0.99 × 3 and minority 0.07 × 2, 0.03, 0.02 × 2; Ti1, majority 0.27 × 2, 0.19, 0.17 × 2 and minority 0.27 × 2, 0.17 × 2, 0.14; Ti2, majority 0.94, 0.21, 0.20, 0.11 × 2 and minority 0.19 × 2, 0.10, 0.09, 0.06. Other sites are left out.", "The electrons with a U may settle in several states, and this is the lowest that a search found in this cell. The orbitals with a U have less symmetry than the starting structure, and the atoms were free to follow."]}, "run_times": {"relaxation_and_ground_state": ["The learned potential PET-OMat, first guess at the structure, which DFT may not use (36 atoms): 21 s on 4 vCPUs (AMD EPYC).", "r²SCAN+U single point (36 atoms, 3×3×3 k-mesh, spin-polarised): 46 s on 16 vCPUs (AMD EPYC).", "r²SCAN+U search for the lowest filling of the orbitals, 2 runs (36 atoms, spin-polarised, light settings): 6.0 min (8 k-points) and 22 min (9 k-points) on 4 vCPUs (AMD EPYC).", "r²SCAN+U search for the lowest filling of the orbitals (72 atoms, 4 k-points, spin-polarised, light settings): 51 s on 16 vCPUs (AMD EPYC).", "r²SCAN+U single point, 44 runs (spin-polarised): from 31 s (72 atoms, 8 k-points, light settings) to 5.0 min (72 atoms, 45 k-points) on 16 vCPUs (AMD EPYC), summing to 77 min.", "r²SCAN+U relaxation, 7 runs (spin-polarised): from 2.9 min (36 atoms, 90 k-points, 2 steps) to 8.6 min (36 atoms, 98 k-points, 13 steps) on 16 vCPUs (AMD EPYC), summing to 37 min.", "r²SCAN+U single point with band energies, 2 runs (72 atoms, 45 k-points, spin-polarised): 6.2 min (bands at 46 k-points) and 6.9 min (bands at 115 k-points) on 16 vCPUs (AMD EPYC).", "Together these used 36 vCPU-hours."]}}